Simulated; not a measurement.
{"formula": "Na6OSe2", "space_group": "P-3m1", "property": "band gap", "method": {"name": "HSE06, without phonons or spin–orbit coupling, but for the values that name the coupling", "program": "dft", "known_error": "In our tests on 150 semiconductors to which it gave 1 to 4 eV, HSE06 missed the measured gap by 0.3 eV on average, and was up to about 1 eV too narrow in ionic ones."}, "notes": ["In our tests on 16 gaps under 4 eV, HSE06 with the coupling was 0.2 eV narrower than measured on average, and it can be 1 eV narrower in an ionic crystal."], "structure": {"cell": {"a": 6.581, "c": 4.787}, "sites": [["Na", "6i", 0.1727, 0.8273, 0.2268], ["O", "1a", 0, 0, 0], ["Se", "2d", "1/3", "2/3", 0.7261]], "relaxed_in": "r²SCAN", "starting_structure": "a calculated one from the Alexandria database"}, "values": {"band_gap_eV": 2.52, "gap_type": "indirect, but nearly direct", "valence_top_at": "K", "conduction_bottom_at": "Γ", "least_direct_gap_eV": 2.54, "least_direct_gap_at": "Γ", "band_gap_with_spin_orbit_eV": 2.45}, "ground_state": {"method": "r²SCAN", "program": "dft", "energy_above_hull_meV_per_atom": 47, "band_gap_eV": 2.1, "magnetic_order": "none"}, "notes_on_the_results": {"notes": ["The gap with spin–orbit coupling is HSE06's, less the 0.07 eV that the coupling takes from the gap in r²SCAN on this structure."]}, "run_times": {"this_property": ["HSE06 single point (9 atoms, 60 k-points): 21 s on 16 vCPUs (Intel Xeon).", "r²SCAN+SOC single point with band energies (9 atoms, 60 k-points, with a search for the band edges): 31 s on 16 vCPUs (AMD EPYC).", "Together these used 14 vCPU-minutes.", "Of these, the runs added for a study of the band edges with spin–orbit coupling used 8.3 vCPU-minutes."]}}